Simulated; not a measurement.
{"step": "CCHO* → CCO* + H*", "face": "Mo(111)", "about": "Part of a network of reactions for the thermal atomic layer deposition of Mo on itself. The slab was cut from the crystal at rev-vdW-DF2's lattice (a = 3.149 Å), and is 9.7 Å thick, with its lowest 50% of atoms held. In rev-vdW-DF2 its surface energy is 8% above that of the lowest face that was tried, (110). In rev-vdW-DF2's tests of this slab with Cl, CO and an adatom, a finer k-mesh than the energies' moved an energy of adsorption by up to 0.03 eV (1.5%), a wider cell (where the site was the same) by 0.010 eV (0.6%), and more held layers by 0.06 eV (3.7%), where the percentages are of those energies' mean size.", "method": "Plane-wave PAW DFT in our DFT code. rev-vdW-DF2 made the structures and vibrations, from starts that learned potentials proposed, and r²SCAN+rVV10, optB88-vdW and RPBE are single points on those structures. optB88-vdW is close kin to rev-vdW-DF2, so their agreement shows little, and RPBE has no dispersion, so it binds large fragments too weakly. A star marks what is adsorbed. Each fragment is alone in its cell on a clean face, where a film that grows is crowded and rough. Energies are electronic, with no zero-point energy unless they say so. The slab is Mo84, with its lowest 42 atoms held, in a cell of 1.20 nm² by 25 Å, with a dipole correction. Its k-mesh is 2×2 shifted for structures and 3×3 shifted for energies, which are extrapolated from a Gaussian smearing of 0.2 eV. Each energy had a search for lower electronic states. rev-vdW-DF2's also tested for a magnet, and the other methods have spin only where it found one. Wavenumbers are with the slab held still, so by the reduced mass the stretch of a bond to one of its atoms is too low, by up to about half where that atom is much the lighter. Reactants and products are each at their lowest found, and apart, from runs that aren't among those timed here. Atoms count as bonded within 1.22 times the sum of their covalent radii plus 0.1 Å, and hollows of different stacking aren't told apart.", "search": "The learned potential PET-MAD began 18 scans and 40 guesses with the bonds half made, and refined the lowest, which it also tried at 24 other places. Another learned potential climbed from 32 copies of the lowest tops. DFT tried 2 of the lowest paths, and a lower one may exist. Moves between sites and conformers are taken to be faster than the step. One calculator jumped between all these structures, which is the likely cause of any warning on its trajectory's energy.", "known_errors": ["Against 15 barriers of small molecules on Ru, Rh, Ir and NiAl, derived from measurements (three are those of functionals that match molecular beams, one of them RPBE), the mean absolute error was 0.41 eV (46% of the mean size) in rev-vdW-DF2, 0.50 (55%) in r²SCAN+rVV10, 0.35 (39%) in optB88-vdW and 0.16 (18%) in RPBE. On average rev-vdW-DF2 put the 7 from the gas 0.56 eV (77%) too low, the 5 splittings on the surface 0.29 eV (31%) too low and the 3 recombinations 0.28 eV (22%) too high. In rev-vdW-DF2, 29 differences between them of over 0.2 eV (0.87 on average) were 58% off, and 86% had the right sign. So rev-vdW-DF2 missed our pass mark (0.2 eV and 25%, with differences under 50% off and 85% right in sign). RPBE met it. Trends between faces are barely tested. No measured case had a halogen, a precursor or a large ligand, or was on Mo or a silicide.", "A random 162 steps were searched again on PET-MAD alone, about three times as hard and from another seed. In rev-vdW-DF2 its top was over 0.1 eV lower (about 14% of a typical barrier) in 24, and that much higher in 11. Only 10 of the lower ones were converged saddles that lead to the products, and those were at most 0.5 eV lower.", "As a test of the program alone, VASP made r²SCAN+rVV10 single points on the same structures for 1099 steps of smaller fragments without spin. Its barriers differed from our DFT code's by a mean 0.004 eV (0.6% of their mean size), and by at most 0.03."], "outcome": "The top is a saddle that was converged on DFT's forces, with a negative curvature along its mode. DFT relaxations from its two sides gave the structures before and after it. Those could stop at 0.05 eV/Å, so either may be a shelf and no true minimum.", "top_above_the_reactants_eV": {"rev-vdW-DF2": 0.6, "r²SCAN+rVV10": 0.56, "optB88-vdW": 0.71, "RPBE": 0.59, "range": "0.15 eV, 24% of their mean size (0.15 eV without RPBE)"}, "reaction_energy_eV": {"rev-vdW-DF2": -0.27, "r²SCAN+rVV10": -0.35, "optB88-vdW": -0.18, "RPBE": -0.29, "range": "0.17 eV, 62% of their mean size (0.17 eV without RPBE)", "signs": "agree"}, "rates": {"about": "By transition-state theory, at kT/h over the highest in free energy of the top and the two sides, with no tunnelling, diffusion or count of equivalent paths. Where two fragments meet, a constant is per site, and is to be multiplied by both coverages. The adsorbate's atoms vibrate harmonically on a rigid slab, with imaginary modes and those under 50 cm⁻¹ raised to that, which understates the entropy of what is loosely bound.", "°C": [200, 300, 400], "forward": {"rev-vdW-DF2_zero_point_change_to_the_top_eV": -0.14, "rev-vdW-DF2_prefactor_over_the_top_at_300_°C_per_s": "1.0e+13", "log10_rate_constant_per_s": {"rev-vdW-DF2": [8.1, 9.0, 9.7], "r²SCAN+rVV10": [8.5, 9.4, 9.9], "optB88-vdW": [6.9, 8.0, 8.8], "RPBE": [8.1, 9.0, 9.7], "range": [1.6, 1.4, 1.1], "range_without_RPBE": [1.6, 1.4, 1.1]}}, "backward": {"rev-vdW-DF2_zero_point_change_to_the_top_eV": -0.01, "rev-vdW-DF2_prefactor_over_the_top_at_300_°C_per_s": "7.0e+12", "log10_rate_constant_per_s": {"rev-vdW-DF2": [3.7, 5.3, 6.5], "r²SCAN+rVV10": [3.2, 4.9, 6.1], "optB88-vdW": [3.4, 5.1, 6.2], "RPBE": [3.4, 5.1, 6.3], "range": [0.5, 0.4, 0.4], "range_without_RPBE": [0.5, 0.4, 0.4]}}}, "in_rev-vdW-DF2": {"apart": {"CCHO*": "C to 4 Mo; C to 1 Mo; O to 2 Mo", "CCO*": "C to 4 Mo (×2); O to 1 Mo", "H*": "H to 2 Mo"}, "along_the_path": {"before": {"eV_against_the_top_on_the_structures_mesh": -0.07, "parting_C2–H3_Å": 1.2, "bonded": "C to 4 Mo (×2); H to 1 Mo; O to 1 Mo"}, "top": {"eV_against_the_top_on_the_structures_mesh": 0.0, "parting_C2–H3_Å": 1.49, "bonded": "C to 4 Mo (×2); H to 2 Mo; O to 1 Mo"}, "after": {"eV_against_the_top_on_the_structures_mesh": -0.79, "parting_C2–H3_Å": 2.93, "bonded": "C to 4 Mo (×2); H to 3 Mo; O to 1 Mo"}}, "at_the_top": {"bonds_to_the_slab_Å": {"C1–Mo(s)": [2.13, 2.23, 2.24, 2.25], "C2–Mo(s)": [2.38, 2.4, 2.43, 2.56], "H3–Mo(s)": [1.92, 2.01], "O4–Mo(s)": [2.05]}, "own_bonds_Å": {"C1–C2": 1.42, "C2–O4": 1.33}, "bader_charge_e": -1.83, "bader_charges_e": {"C1": -0.86, "C2": 0.3, "H3": -0.2, "O4": -1.07}, "work_function_eV": {"clean": 4.27, "with_it": 4.47}, "d_band_centre_of_the_bonded_atoms_when_clean_eV": -0.16, "largest_move_of_a_slab_atom_Å": 0.14, "wavenumbers_cm-1": "695i 184 282 295 389 427 504 602 929 992 1266 1372", "structure_Å": "C1 0.00 0.00 0.54; C2 -0.43 -1.32 0.85; H3 0.64 -2.33 1.05; O4 -1.36 -1.76 1.67; Mo(s) -0.68 -0.75 -1.46; Mo(s) 1.15 1.31 -0.67; Mo(s) -1.46 1.63 0.03; Mo(s) 1.84 -1.20 0.06; Mo(s) 0.24 -3.24 -0.70; Mo(s) -2.33 -2.61 0.08"}}, "run_times": ["a search for a fragment's poses with the learned potential PET-MAD (88 atoms): 331 s on 16 vCPUs (AMD EPYC).", "a search for a step's saddles with the learned potential PET-MAD (88 atoms): 583 s on 16 vCPUs (AMD EPYC).", "rev-vdW-DF2 search for a saddle and its ends in our DFT code, with the learned potential PET-MAD choosing the steps (88 atoms): 789 s on 16 vCPUs (AMD EPYC).", "rev-vdW-DF2 relaxation of a slab in our DFT code (84 atoms): 71 s on 16 vCPUs (Intel Xeon).", "rev-vdW-DF2 single point on a slab in our DFT code, with a search for lower electronic states, 3 runs (84 to 88 atoms): 55 to 929 s each on 16 vCPUs (AMD EPYC, Intel Xeon).", "r²SCAN+rVV10 single point on a slab in our DFT code, with a search for lower electronic states, 2 runs (84 to 88 atoms): 183 to 272 s each on 16 vCPUs (AMD EPYC).", "optB88-vdW single point on a slab in our DFT code, with a search for lower electronic states, 2 runs (84 to 88 atoms): 81 to 107 s each on 16 vCPUs (Intel Xeon).", "RPBE single point on a slab in our DFT code, with a search for lower electronic states, 2 runs (84 to 88 atoms): 98 to 168 s each on 16 vCPUs (AMD EPYC, Intel Xeon).", "searches for saddles and their ends with a learned potential, and not DFT (88 atoms): 25 s on one shared H100.", "rev-vdW-DF2 force constants of an adsorbate by finite differences in our DFT code (88 atoms): 738 s on 16 vCPUs (AMD EPYC)."]}